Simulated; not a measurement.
{"formula": "Nb4MoSn2Si", "space_group": "I4/mcm", "property": "optical response and colour of a metal", "method": {"name": "r²SCAN", "program": "dft", "known_error": "In our tests on 21 metals, its reflectance near 633 nm missed the measured one by 4 percentage points in the median, but by 19 to 28 in copper, TiN and AuAl₂, and in an earlier test by 38 in VN."}, "notes": ["The spectrum is that of independent particles, without local fields or spin–orbit coupling. The free electrons' damping isn't calculated, but taken as 0.1 eV. The transitions between bands are smeared by 0.1 eV, and their lifetimes, which would smooth peaks and dips, are left out.", "A reflectance is a flat surface's at normal incidence, and the colour is that of its mirror reflection in daylight. They and ε are means over polarisations. The film is free-standing and has that mean ε, and the sunlight is AM1.5G. The sphere is far smaller than the wavelength, and a value for a range is a mean over photon energy.", "The lowest plasmon is taken as the first energy at which ε₁ rises through zero with an ε₂ under 2, or under 5 if that zero is sharp. The strongest peak of energy loss can lie far higher. Over 8 eV ε₁ often grazes zero, so the plasmon can be many eV wide, and another zero could have counted. Its energy hasn't been tested against measurement.", "The remaining notes are on the crystal's structure and ground state.", "r²SCAN puts grey tin, the reference for Sn, about 0.1 eV per atom too far below white tin, the metal (against the real difference in Mehl et al., arXiv:2010.07168). So a metal's formation energy can be about 0.1 eV too high for each Sn atom, as our fit to measured intermetallics also finds, with a wide scatter. That changes its energy above the hull only where elemental Sn is a competing phase."], "values": {"unscreened_plasma_energy_of_free_electrons_eV": 2.98, "least_unscreened_plasma_energy_over_polarisations_eV": 2.67, "polarisation_of_plasmon_and_onset": "along c", "lowest_plasmon_eV": 19.43, "interband_onset_eV": null, "reflectance_percent": {"450 nm": 51, "550 nm": 57, "633 nm": 57, "650 nm": 57}, "permittivity_at_633_nm": {"ε1": 0.35, "ε2": 25}, "interband_ε2": {"0.5 eV": 72, "0.75 eV": 44, "1 eV": 43, "1.25 eV": 41, "1.5 eV": 32, "2 eV": 25, "3 eV": 14, "5 eV": 9.4}, "colour_CIELAB": {"L*": 80, "a*": 0, "b*": 5, "C*": 5}, "sunlight_absorbed_by_an_opaque_piece_percent": 41, "daylight_through_a_10_nm_film_percent": 20, "width_of_hyperbolic_range_eV": 0.0, "absorption_of_a_small_sphere_in_water_um2_per_um3": {"400 to 700 nm": 14, "700 to 1350 nm": 4.0}, "mean_interband_ε2_from_800_to_2500_nm": 44}, "structure": {"cell": {"a": 10.545, "c": 5.104}, "sites": [["Nb", "16k", 0.0724, 0.2113, 0], ["Mo", "4b", 0, 0.5, 0.25], ["Sn", "8h", 0.1651, 0.6651, 0], ["Si", "4a", 0, 0, 0.25]], "relaxed_in": "r²SCAN", "starting_structure": "a calculated one, made by putting other elements into a structure from the Materials Project or the Crystallography Open Database and relaxing it with the learned potential PET-OMat"}, "ground_state": {"method": "r²SCAN", "program": "dft", "energy_above_hull_meV_per_atom": 42, "magnetic_order": "none"}, "notes_on_the_results": {"notes": ["The free electrons' plasma energy is 2.98 eV (2.7 across c and 3.5 along c). The plasmon is given for light polarised along c, where the crystal conducts best. That polarisation's ε₁ first rises through zero at 1.06 eV, but with an ε₂ of 37 that is too damped to count as a plasmon. The lowest zero that is sharp, or has little loss, is the plasmon at 19.43 eV.", "For light polarised along c, the ε₂ of the transitions between bands is already over 1 at 0.3 eV, the lowest energy that is looked at, so no onset is given. A clear window, in which it stays under 1 just above the plasmon, is looked for only where the plasmon lies under 5 eV.", "At 633 nm, by axis, ε is 2.5 + 25i across c and −4.0 + 23i along c. Depending on the polarisation, it reflects 56% across c and 59% along c, a contrast of 3 points.", "The absorption of a small sphere of it in water has no strong, clear peak between 0.5 and 5 eV, but rises to 53 μm² per μm³ by 5 eV. The sphere's plasmon needs ε₁ near −3.5 and a small ε₂.", "From 6.02 eV to 7.03 eV, ε₁ is negative for one polarisation and positive for another, and that is the widest of several such stretches. But to count as hyperbolic it has to be larger in size than ε₂ in both, and no such range is 0.05 eV wide. Within that stretch it comes nearest at 6.09 eV, where ε is 0.58 + 8.3i across c and −0.73 + 10i along c."]}, "run_times": {"this_property": ["r²SCAN single point with independent-particle optics (16 atoms, 192 k-points, 234 bands, k·p interpolation between the k-points): 2.9 min on 4 vCPUs (Intel Xeon)."]}}